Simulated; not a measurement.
{"what": "The least recoil energy that knocks AlCl off a surface, as in sputtering and in the ion step of plasma atomic layer etching", "surface": "bare Al(111), then modified (added Cl: 6 in the cell, or 7.3 per nm²)", "kick": "It's given to the group AlCl, led by its Al, with ligands that it shared with its neighbours, along the outward normal. All its atoms get the same velocity, whereas a real collision usually hits one. Of a recoil of the Al alone, only 43% would be the motion of the group as a whole, so its threshold could be quite different.", "series": "Other records change the material, its ending, the modifier, its coverage, the kicked atoms or the angle.", "method": "Born–Oppenheimer molecular dynamics in plane-wave PAW DFT, with r²SCAN in VASP, a cutoff of 400 eV and no dipole correction. It has a shifted 2×2 mesh, Gaussian smearing of 0.2 eV, whose free energy it follows, and the PAW files Al and Cl.", "search": "The kicked atoms are given one common velocity, and the rest start still, at 0 K. Velocity Verlet moves them on VASP's forces, with no thermostat and a time step that keeps each move under about 0.1 Å. As bonds stretch, the electrons are solved again from spin-polarised starts, and a lower state is taken. A trial near the threshold then goes back to about where that state became the lower. The energy that it still gains is added to the outward motion of the kicked atoms and their ligands. A trial ends once the leading atom has turned back, or has come clear, with whatever it carries, by 2.5 Å more than the covalent radii's sum and at least 4 Å, or by 0.8 Å less once it's over the whole slab and pulled by under 0.2 eV/Å. One that does neither in 1.6 ps or 700 steps, or that nears the slab's next image, counts as not leaving. One that is clear counts as leaving if it has energy to spare. That is its kinetic energy along the normal, less the binding that remains and the numerical drift of the total energy, of which a hot molecule, or one with atoms that weren't kicked, is charged only its rise's share. The binding comes from the slab and the fragment calculated apart, each neutral and as it stands. Kicks are tried until one that takes it off and one that doesn't lie within 6%. That assumes that a stronger kick never does less, which can fail where the atom runs into others or can take them with it. Where that seemed likely, a weaker kick was tried too.", "limits": "This is one site and one direction, and counts only the first flight. What leaves is taken to be neutral, and the electrons stay in their lowest state that was found. Their total spin is free to change, which a real flight may be too quick for, and would then cost more. There are no vibrations, which would spread the threshold, and no spin–orbit coupling, which would lower it for a heavy open-shell atom. It isn't the ion energy at which sputtering begins, since an ion passes on only part of its energy, and that has to be turned outwards.", "check_against_measurements": "Three thresholds in r²SCAN were checked against electron-beam damage. A threshold's largest part is the energy to free an atom, which was checked by 24 elements' cohesive energies, without zero-point or spin–orbit terms. In r²SCAN those are a mean of 0.36 eV (6%) off, and the differences between elements 0.51 eV (25%), of which 94% have the right sign. The three thresholds meet the marks that were set beforehand, but those differences miss theirs, of 20%, so a comparison between elemental solids is rough. Al's own cohesive energy is 3.61 eV, 6.5% over the measured one (Kittel, 2005). Its bonds to other elements weren't checked.", "slab": "Al₆₀Cl₆, over 83 Å². The slab was cut from the bulk crystal, with 5 atomic layers. The lowest 2 are held at the bulk's places. The modified layer is the lowest, in r²SCAN+rVV10 in our DFT code, of those that learned potentials proposed after 9,206 trial structures. A plasma leaves a layer that is less ordered, and often thicker. Its lattice is r²SCAN+rVV10's, from our DFT code. Its free atoms were relaxed in r²SCAN in VASP, to a largest force of 0.04 eV/Å.", "threshold_in_r²SCAN": {"eV": 3.43, "between_eV": [3.355, 3.503], "found": "as the middle of those two kicks, to within 2.2%", "the_Al_leaves_just_above_it_as": "AlCl", "ratio_to_the_frozen_removal_energy": 1.3}, "the_kicked_atoms": {"about": "In r²SCAN, before the kick. Bonds are judged by distance, up to 1.25 times the covalent radii's sum, but none is counted between a compound's cations, and only one for an H on a non-metal. Bader's charges scatter by about 0.1 e between like atoms.", "kicked_mass_Da": 62.4, "depth_of_the_Al_under_the_highest_atom_Å": 5.72, "bonds_to_the_rest_Å": {"Al–Al": [2.73, 2.75, 2.78, 2.83, 2.84, 2.86, 2.86, 2.98], "Cl–Al": [2.35]}, "bonds_within_the_group_Å": {"Al–Cl": [2.36]}, "in_the_way": "Going straight, a kicked Al would pass 2.66 Å from Cl 65. They're 3.79 Å apart at rest, and their covalent radii sum to 2.23.", "Bader_charges_e": {"the_kicked_Al": 0.41, "the_whole_group": -0.47, "mean_of_the_atoms_that_hold_it": {"Al": 0.1}}}, "frozen_removal_energy": {"about": "The energy to take the kicked atoms far away with every atom frozen, theirs and the slab's, as single points on the r²SCAN structure. The slab and the free atoms are each neutral, and each the lowest that a few starting spins led to. The other methods start from r²SCAN's electronic states, and only rVV10 has long-range dispersion. Nothing relaxes, so it's more than a desorption energy.", "eV": {"r²SCAN": 2.63, "r²SCAN+rVV10": 2.95, "PBEsol": 2.76, "RPBE": 1.73}, "the_methods": "agree that it costs energy", "spread_eV": 1.22, "spread_%_of_r²SCAN's": 46.5, "moments_in_r²SCAN_μB": {"free AlCl": 0, "the slab that is left": 0.0}}, "trials_in_r²SCAN": [{"kick_eV": 3.355, "outcome": "the Al turned back", "after_fs": 385, "steps_calculated": 105, "highest_rise_of_the_group's_centre_Å": 3.9, "drift_of_the_total_energy_%_of_the_kick": -4.0}, {"kick_eV": 3.503, "outcome": "AlCl leaves", "after_fs": 385, "steps_calculated": 106, "highest_rise_of_the_group's_centre_Å": 5.29, "binding_that_remains_eV": 0.05, "spare_eV": 0.23, "drift_of_the_total_energy_%_of_the_kick": -3.0}, {"kick_eV": 3.658, "outcome": "AlCl leaves", "after_fs": 374, "steps_calculated": 104, "highest_rise_of_the_group's_centre_Å": 6.08, "kinetic_energy_along_the_normal_eV": 0.42, "binding_that_remains_eV": 0.03, "spare_eV": 0.48, "drift_of_the_total_energy_%_of_the_kick": -2.4}, {"kick_eV": 3.989, "outcome": "AlCl leaves", "after_fs": 328, "steps_calculated": 95, "highest_rise_of_the_group's_centre_Å": 6.56, "kinetic_energy_along_the_normal_eV": 0.83, "binding_that_remains_eV": 0.02, "spare_eV": 0.9, "drift_of_the_total_energy_%_of_the_kick": -2.2}], "the_slowest_flight_that_left": {"about": "In r²SCAN, after the kick of 3.503 eV. The rise, the kinetic energy and the pull are along the normal, for the centre of mass of the kicked atoms with any ligands that hung on them, less any that have broken away. Their moment is that within the PAW spheres, which hold only part of it.", "columns": ["fs", "rise_Å", "kinetic_energy_eV", "the_cell's_potential_energy_eV", "pull_back_eV_per_Å", "moment_μB"], "rows": [[16.35, 0.52, 3.05, 0.42, 1.27, 0.0], [33.79, 1.03, 2.46, 0.89, 1.05, 0.0], [52.54, 1.52, 1.97, 1.24, 0.96, 0.0], [76.33, 2.06, 1.43, 1.57, 0.97, 0.0], [100.95, 2.54, 1.0, 1.93, 0.86, 0.0], [132.11, 3.03, 0.65, 2.06, 0.59, 0.0], [171.07, 3.52, 0.41, 2.29, 0.43, 0.0], [221.72, 4.02, 0.23, 2.63, 0.22, 0.0], [284.05, 4.52, 0.2, 2.63, 0.02, 0.0], [346.38, 5.0, 0.19, 2.55, 0.05, 0.0]], "hardest_pull_eV_per_Å": 1.27, "at_a_rise_of_Å": 0.52, "as_AlCl_comes_clear": {"angle_from_the_normal_deg": 36, "kinetic_energy_of_its_sideways_motion_eV": 0.09, "kinetic_energy_of_its_rotation_and_vibration_eV": 0.18, "kinetic_energy_of_the_slab_eV": 0.35, "largest_move_of_an_atom_of_the_slab_Å": 0.76}}, "tests_of_the_method": {"The frozen removal energy in r²SCAN on a shifted 4×4 mesh": {"eV": 2.7, "difference_eV": 0.07, "difference_%": 2.5}}, "structure": {"about": "In Å, with atoms counted from 0.", "cell": [[9.77, 0.0, 0.0], [-4.885, 8.461, 0.0], [0.0, 0.0, 29.0]], "symbols": ["Al", "Al", "Al", "Al", "Al", "Al", "Al", "Al", "Al", "Al", "Al", "Al", "Al", "Al", "Al", "Al", "Al", "Al", "Al", "Al", "Al", "Al", "Al", "Al", "Al", "Al", "Al", "Al", "Al", "Al", "Al", "Al", "Al", "Al", "Al", "Al", "Al", "Al", "Al", "Al", "Al", "Al", "Al", "Al", "Al", "Al", "Al", "Al", "Al", "Al", "Al", "Al", "Al", "Al", "Al", "Al", "Al", "Al", "Al", "Al", "Cl", "Cl", "Cl", "Cl", "Cl", "Cl"], "positions": [[-1.628, 2.82, 2.0], [-1.628, 5.64, 2.0], [-4.071, 7.051, 2.0], [0.814, 1.41, 2.0], [0.814, 4.23, 2.0], [3.256, 0.0, 2.0], [3.256, 2.82, 2.0], [3.256, 5.64, 2.0], [0.814, 7.051, 2.0], [5.699, 1.41, 2.0], [5.699, 4.23, 2.0], [8.141, 0.0, 2.0], [-0.814, 1.41, 4.303], [-0.814, 4.23, 4.303], [-3.256, 5.64, 4.303], [1.628, 0.0, 4.303], [1.628, 2.82, 4.303], [-0.814, 7.051, 4.303], [4.071, 1.41, 4.303], [4.071, 4.23, 4.303], [1.628, 5.64, 4.303], [6.513, 0.0, 4.303], [6.513, 2.82, 4.303], [4.071, 7.051, 4.303], [0.004, -0.001, 6.704], [-0.002, 2.8, 6.694], [-2.45, 4.189, 6.65], [-2.462, 7.05, 6.67], [2.431, 1.407, 6.715], [-0.005, 5.609, 6.685], [4.855, -0.015, 6.651], [4.855, 2.803, 6.684], [2.431, 4.203, 6.669], [2.437, 7.033, 6.663], [7.328, 1.393, 6.675], [4.871, 5.626, 6.662], [-4.075, 7.013, 9.024], [0.82, 1.413, 9.148], [-1.587, 2.813, 9.088], [-1.654, 5.632, 8.996], [3.235, 0.041, 9.102], [0.82, 4.188, 9.08], [0.813, 7.034, 8.978], [5.701, 1.398, 9.002], [3.229, 2.826, 9.173], [3.257, 5.602, 9.007], [8.139, -0.021, 8.999], [5.678, 4.232, 9.021], [-3.22, 5.637, 11.525], [1.59, -0.092, 11.381], [-0.863, 1.348, 11.389], [-4.925, 5.702, 15.051], [-0.773, 7.037, 11.294], [-0.772, 4.313, 11.356], [1.647, 5.706, 11.285], [6.504, 0.028, 11.333], [4.146, 1.438, 11.405], [4.111, 4.27, 11.51], [4.071, 7.05, 11.415], [6.494, 2.833, 11.298], [2.605, 1.062, 13.155], [-0.254, 2.892, 13.115], [-2.925, 5.606, 14.188], [-4.88, 5.484, 17.123], [3.924, 7.514, 14.368], [-6.024, 4.063, 14.11]], "held_atoms": [0, 1, 2, 3, 4, 5, 6, 7, 8, 9, 10, 11, 12, 13, 14, 15, 16, 17, 18, 19, 20, 21, 22, 23], "kicked_atoms": [56, 60], "direction_of_the_kick": [0, 0, 1], "moves_of_over_0.2_Å_by_the_end_of_the_trial_at_3.503_eV": {"Al 39": [0.03, 0.22, -0.01], "Al 40": [0.02, 0.19, -0.07], "Al 44": [0.1, 0.2, 0.13], "Al 51": [-0.18, -0.27, 0.14], "Al 52": [-0.04, 0.28, 0.06], "Al 53": [-0.09, 0.2, -0.04], "Al 56": [-0.85, -1.4, 5.97], "Al 57": [-0.14, 0.11, 0.26], "Al 59": [-0.27, 0.1, 0.03], "Cl 60": [2.49, -2.22, 4.77], "Cl 62": [-0.2, -0.63, 0.38], "Cl 63": [-0.3, -0.21, 0.14], "Cl 64": [0.24, -0.11, 0.11], "Cl 65": [-0.52, 0.0, -0.05]}}, "run_times": ["r²SCAN relaxation in VASP (66 atoms): 1,093 s on 32 vCPUs (AMD EPYC).", "single point in VASP (r²SCAN), 7 runs (64 to 66 atoms): 193 to 606 s each on 32 vCPUs (AMD EPYC, Intel Xeon).", "single points of a free atom or molecule in VASP, in several spin states (r²SCAN), 4 runs (2 atoms): 32 to 41 s each on 16 vCPUs (AMD EPYC, Intel Xeon).", "a leg of a r²SCAN trajectory in VASP, 4 runs (66 atoms): 4,915 to 7,682 s each on 32 vCPUs (AMD EPYC, Intel Xeon).", "single points in VASP (r²SCAN, r²SCAN+rVV10, PBEsol, RPBE), 2 runs (64 to 66 atoms): 242 to 329 s each on 32 vCPUs (AMD EPYC, Intel Xeon).", "single points of a free atom or molecule in VASP, in several spin states (r²SCAN, r²SCAN+rVV10, PBEsol, RPBE) (2 atoms): 62 s on 16 vCPUs (AMD EPYC).", "r²SCAN single point in VASP, with Bader's charges by critic2 (66 atoms): 186 s on 32 vCPUs (Intel Xeon)."]}